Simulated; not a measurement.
{"formula": "BaSr2Ca10", "space_group": "Fmmm", "property": "magnetic ground state among collinear orders", "method": {"name": "r²SCAN", "program": "dft", "known_error": "On metals with no moment on V to Ni or in an f shell in our tests, it told rightly whether a magnet has a net moment or is an antiferromagnet in 4 of 7, gave moments to 7 of 18 that have no magnetic order, and made weak magnets' moments several times too large. Its competing phases and elements may have used any of our builds. Put on one zero, their energies agreed within 0.13 meV per atom in nine of ten, but about one magnetic run in fifty ended in another state."}, "notes": ["The moments are spins alone, and a site's is that within a sphere whose radius is about 0.4 of its atom's shortest bond."], "caution": "Some of these results are doubtful; see the notes after them.", "values": {"magnetic_order": "antiferromagnetic", "kind_of_order_is_decided_in_this_method": true, "net_moment_μB_per_formula_unit": 0.0}, "structure": {"cell": {"a": 7.452, "b": 18.562, "c": 18.567}, "sites": [["Ba", "4a", 0, 0, 0], ["Sr", "8d", 0.25, 0, 0.25], ["Ca", "8e", 0.25, 0.25, 0], ["Ca", "16m", 0, 0.1116, 0.3938], ["Ca", "16m", 0, 0.1817, 0.1767]], "relaxed_in": "r²SCAN", "starting_structure": "a calculated one from the Alexandria database"}, "ground_state": {"method": "r²SCAN", "program": "dft", "energy_above_hull_meV_per_atom": 90}, "notes_on_the_results": {"notes": ["By their coarse meshes of k-points, the list's energies can be several meV off.", "Spins are parallel out to 7.45 Å, and opposed in half of the Sr–Sr pairs at 9.28 Å and in half of the Ba–Ba pairs at 10.00 Å. The spins form alternating (010) layers, 9.3 Å apart. DFT often gives a metal weak moments that the real one lacks, so this one's may not be real.", "This is the lowest state found from seven collinear starts. The list's distances and energies, per Ba or Sr atom, are from rougher runs with fewer k-points, on the structure relaxed from parallel spins. With the two compared states relaxed and with the full k-points, this state lies 38 meV per Ba or Sr atom below parallel spins. Most of the moment lies outside the spheres of the atoms that count as magnetic, so these energies aren't couplings between those atoms' spins."]}}